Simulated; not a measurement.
{"formula": "Co4Ga3Al", "space_group": "P4/mmm", "property": "optical response and colour of a metal", "method": {"name": "r²SCAN", "program": "dft", "known_error": "In our tests on 21 metals, its reflectance near 633 nm missed the measured one by 4 percentage points in the median, but by 19 to 28 in copper, TiN and AuAl₂, and in an earlier test by 38 in VN."}, "notes": ["The spectrum is that of independent particles, without local fields or spin–orbit coupling. The free electrons' damping isn't calculated, but taken as 0.1 eV. The transitions between bands are smeared by 0.1 eV, and their lifetimes, which would smooth peaks and dips, are left out.", "A reflectance is a flat surface's at normal incidence, and the colour is that of its mirror reflection in daylight. They and ε are means over polarisations. The film is free-standing and has that mean ε, and the sunlight is AM1.5G. The sphere is far smaller than the wavelength, and a value for a range is a mean over photon energy.", "These are the figures of the magnetic order that is given, and can change much with that order. The plasma energy and colour can be far off if the moments are false.", "The lowest plasmon is taken as the first energy at which ε₁ rises through zero with an ε₂ under 2, or under 5 if that zero is sharp. The strongest peak of energy loss can lie far higher. Over 8 eV ε₁ often grazes zero, so the plasmon can be many eV wide, and another zero could have counted. Its energy hasn't been tested against measurement.", "The remaining notes are on the crystal's structure and ground state.", "r²SCAN can give a metal moments that are too large, or that the real one lacks, and can choose the wrong order."], "values": {"unscreened_plasma_energy_of_free_electrons_eV": 4.42, "least_unscreened_plasma_energy_over_polarisations_eV": 3.2, "polarisation_of_plasmon_and_onset": "across c", "lowest_plasmon_eV": 18.76, "interband_onset_eV": null, "reflectance_percent": {"450 nm": 43, "550 nm": 47, "633 nm": 49, "650 nm": 49}, "permittivity_at_633_nm": {"ε1": 1.7, "ε2": 16}, "interband_ε2": {"0.5 eV": 21, "0.75 eV": 21, "1 eV": 21, "1.25 eV": 22, "1.5 eV": 19, "2 eV": 16, "3 eV": 8.7, "5 eV": 10}, "colour_CIELAB": {"L*": 74, "a*": 1, "b*": 5, "C*": 5}, "sunlight_absorbed_by_an_opaque_piece_percent": 48, "daylight_through_a_10_nm_film_percent": 31, "width_of_hyperbolic_range_eV": 0.0, "absorption_of_a_small_sphere_in_water_um2_per_um3": {"400 to 700 nm": 19, "700 to 1350 nm": 6.8}, "mean_interband_ε2_from_800_to_2500_nm": 21}, "structure": {"cell": {"a": 2.872, "c": 11.195}, "sites": [["Co", "2g", 0, 0, 0.1257], ["Co", "2g", 0, 0, 0.3747], ["Ga", "1c", 0.5, 0.5, 0], ["Ga", "2h", 0.5, 0.5, 0.2513], ["Al", "1d", 0.5, 0.5, 0.5]], "relaxed_in": "r²SCAN", "starting_structure": "a calculated one from the Alexandria database"}, "ground_state": {"method": "r²SCAN", "program": "dft", "energy_above_hull_meV_per_atom": 0, "magnetic_order": "antiferromagnetic"}, "notes_on_the_results": {"notes": ["The DFT code found the electrons' ground state again for the spectrum, with its own PAW datasets, at the structure that an earlier build had relaxed. The spectrum's ε₁ includes, at each photon energy, the part from the empty bands above those that are summed, and from the atoms' cores where their datasets allow that.", "The free electrons' plasma energy is 4.42 eV (4.9 across c and 3.2 along c). The plasmon is given for light polarised across c, where the crystal conducts best. That polarisation's ε₁ first rises through zero at 1.52 eV, but with an ε₂ of 17 that is too damped to count as a plasmon. The lowest zero that is sharp, or has little loss, is the plasmon at 18.76 eV.", "Up to 8 eV, the mean ε₂ of the transitions between bands has local peaks of 14 at 5.2 eV and 16 at 6.7 eV. For light polarised across c, the ε₂ of the transitions between bands is already over 1 at 0.3 eV, the lowest energy that is looked at, so no onset is given. A clear window, in which it stays under 1 just above the plasmon, is looked for only where the plasmon lies under 5 eV.", "Between 0.5 and 5 eV, a small sphere of it in water absorbs with its most prominent peak at 3.24 eV, where its cross-section for each volume is 30 μm² per μm³ and ε is 1.7 + 7.7i for the polarisation that absorbs most. The sphere's plasmon needs ε₁ near −3.5 and a small ε₂.", "From 0.58 eV to 1.52 eV, ε₁ is negative for one polarisation and positive for another, and that is the widest of several such stretches. But to count as hyperbolic it has to be larger in size than ε₂ in both, and no such range is 0.05 eV wide. Within that stretch it comes nearest at 0.98 eV, where ε is −6.1 + 21i across c and 7.8 + 27i along c."]}, "run_times": {"this_property": ["r²SCAN single point with independent-particle optics (8 atoms, 1,152 k-points, 53 empty bands, k·p interpolation between the k-points, spin-polarised): 47 s on 16 vCPUs (Intel Xeon)."]}}